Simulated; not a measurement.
{"formula": "Zr2FeIn", "space_group": "P4/mmm", "property": "electric field gradients and quadrupole couplings", "method": {"name": "r²SCAN", "program": "dft", "known_error": "In our tests on 74 crystals, none a known magnet or with a U, 83 quadrupole couplings lay typically 10% from the measured ones, but small ones can be far off, and in four salts with nearly degenerate d orbitals Fe's Mössbauer splittings were mostly 1.6 to 3 times too large."}, "notes": ["The gradients are for atoms at rest. Vzz is the tensor's principal value of largest size. A coupling is the size of eQVzz/h, for the isotope's tabulated quadrupole moment Q (Stone, IAEA, INDC(NDS)-0833, 2021).", "Spin–orbit coupling is left out, which can move the gradients at and beside In. In our tests it moved some heavy elements' by next to nothing, and Bi's in Bi₂Se₃ by over half.", "The gradients are those of the magnetic state, whose order, uneven filling of the orbitals or slight distortion can give a site a gradient or an asymmetry that the structure's symmetry forbids. Where it makes a site's atoms differ, the largest is given. An NQR line leaves out the hyperfine field of that order, which would split it.", "The remaining notes are on the crystal's structure and ground state.", "r²SCAN puts the magnetic metals Cr, Fe and Co too low in energy beside many of their compounds, so one that has been made can seem unstable, most of all where that element is among its competing phases.", "r²SCAN can give a metal moments that are too large, or that the real one lacks, and can choose the wrong order."], "caution": "Some of these results are doubtful; see the notes after them.", "values": {"sites": {"Zr": {"Vzz_1e21_V_per_m2": 2.09, "asymmetry": 0.0, "isotope": "91Zr", "quadrupole_coupling_size_MHz": 8.88, "highest_NQR_line_MHz": 2.67}, "Fe": {"Vzz_1e21_V_per_m2": 2.03, "asymmetry": 0.0}, "In": {"Vzz_1e21_V_per_m2": -5.27, "asymmetry": 0.0, "Vzz_axis": "along c", "isotope": "115In", "quadrupole_coupling_size_MHz": 98.3, "highest_NQR_line_MHz": 16.4}}}, "structure": {"cell": {"a": 3.302, "c": 7.166}, "sites": [["Zr", "2g", 0, 0, 0.2136], ["Fe", "1c", 0.5, 0.5, 0], ["In", "1d", 0.5, 0.5, 0.5]], "relaxed_in": "r²SCAN", "starting_structure": "a calculated one from the Alexandria database"}, "ground_state": {"method": "r²SCAN", "program": "dft", "energy_above_hull_meV_per_atom": 86, "magnetic_order": "ferromagnetic"}, "notes_on_the_results": {"notes": ["By Löwdin's projections, In's p orbital along the axis of Vzz holds 0.94 electrons, and the two across it 0.80 each on average. These counts move charge from anions to cations, so they compare only between sites with like neighbours, and to about 0.03 electron. In our tests an imbalance of under 0.2 electron followed the gradient poorly.", "At Zr and Fe, a coarser mesh of k-points may change the gradient by up to a quarter, or by 0.04 × 10²¹ V/m² where it is small."]}, "run_times": {"this_property": ["r²SCAN single point with electric field gradients, 2 runs (4 atoms, spin-polarised): 29 s (5,054 k-points) and 72 s (12,672 k-points) on 16 vCPUs (AMD EPYC).", "r²SCAN single point (4 atoms, 2,700 k-points, spin-polarised): 75 s on 4 vCPUs (Intel Xeon).", "Together these used 32 vCPU-minutes."]}}